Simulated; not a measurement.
{"subject": "Diffusion of one Nb adatom on bare C54-TiSi₂(001)", "series": ["Adatoms on bare C54-TiSi₂(001), in which the adatom changes", "Nb adatoms on bare faces of compounds and semiconductors, in which the substrate changes"], "substrate": "The cell has Ti₃₂Si₆₄ and one adatom, in 12.55 × 12.62 Å at 98°, and is 22.0 Å high. The slab was cut from the bulk crystal, with 4 atomic layers. The lowest 2 are held at the bulk's places. Its lattice constants are r²SCAN+rVV10's. This four-layer slab takes a slight (2×1) distortion, which is calculated and not a measured one. This clean face is only metastable. The clean slab was relaxed in each semilocal method, also from one random shake, which found nothing lower by over 0.02 eV.", "method": {"r²SCAN+rVV10": "Plane-wave PAW in the DFT code, with a cutoff of 450 eV (the middle of a smooth one), 3 × 3 k-points centred on Γ, Gaussian smearing of 0.15 eV extrapolated to zero, and a dipole correction. Spin is collinear, with a free moment. Each site and saddle is converged to 0.03 eV/Å on DFT's own forces, and each saddle's DFT curvature along its path is negative or nearly zero, unless a doubt says otherwise. Forces had an SCF tolerance of 1e-6 eV an atom, which is looser than the default. Each energy had the default, and the program's search for lower electronic states.", "rev-vdW-DF2": "Converged in the same way in the same cell, with a cutoff of 420 eV. Its points began at r²SCAN+rVV10's, and it had no search of its own for other sites or paths.", "RPBE": "Converged in the same way in the same cell, with a cutoff of 420 eV. Its points began at r²SCAN+rVV10's, and it had no search of its own for other sites or paths.", "search": "The learned potential PET-MAD-S v1.6.0, corrected to this case's 213 r²SCAN+rVV10 points, proposed the structures. From 14 unlike places it found 33 sites and traced 72 paths between sites. Exchange with the surface's atoms isn't covered. Every energy here is DFT's, but which sites a saddle joins, and the stability of each point in other directions, rest on that corrected potential.", "left_out": "The energies have no zero-point or thermal part, and no spin–orbit coupling. The cell is neutral, and the surface has no defects but those named."}, "known_errors": ["Against 87 measured barriers on flat faces, mostly of metals, r²SCAN+rVV10's median error is 26% (0.08 eV), more often too high than too low, which misses our mark of 20%. Between cases that share an adatom or a substrate and differ by over 0.1 eV, it has the right order in 169 of 186 pairs, with a mean error of 47% of the mean difference. The measurements have errors too, and those of different laboratories sometimes differ severalfold. Only 9 of them aren't on metals (Ge(001), Si(001), TiO2(110), graphene), and there the median error is 31% (0.09 eV), or 26% in PBEsol.", "Against 26 measured adsorption energies of metal atoms, nearly all on metals, r²SCAN+rVV10's median error is 26% (0.53 eV; always guessing the measured median gives 15%), and it binds too strongly in 21. That misses our mark of 10%.", "A harder search from other starts, begun on another potential, was made for 19 random cases of this sort (4 slower ones, on the less symmetric faces above all, had not ended, and may do worse). It changed 1 of 18 barriers by over 0.03 eV (+0.12 eV), and 3 more had a value in only one of the searches. Rearranged structures are only met by chance, and it met one over 0.1 eV below the usual search's lowest in 4 of those cases. In one its lowest site was 0.1 eV (3%) lower.", "Thicker or wider slabs of this sort weren't tried with an adatom."], "meanings": "An adsorption energy is from the clean slab and the free atom, and is negative where the atom binds. A barrier for hopping is the highest saddle on the lowest route that was found from the adatom's lowest site to a copy of it, less that site's energy. A structure counts as rearranged, and not as a site, if an atom of the slab has left its place, or if the adatom lies over 2 Å below where it would touch the slab from above (by covalent radii).", "doubts": ["Some of these results are doubtful; see the notes after them."], "energies_eV": {"barrier for hopping, in the easiest direction": {"r²SCAN+rVV10": 0.992, "rev-vdW-DF2": 0.696, "RPBE": 0.695}, "adsorption energy": {"r²SCAN+rVV10": -5.691, "rev-vdW-DF2": -6.047, "RPBE": -5.156}, "adsorption energy in the rearranged structure": {"r²SCAN+rVV10": -8.693}}, "agreement_between_methods": ["The barrier for hopping spans 0.297 eV among these 3 methods, or 37% of their mean size.", "The adsorption energy spans 0.891 eV among these 3 methods, or 16% of their mean size.", "They agree on the sign of each energy that more than one of them gives."], "routes_in_r²SCAN+rVV10": {"barrier for hopping, in the easiest direction": "Routes of this height span the whole plane. On the corrected potential one of them has 8 moves, of 1.1, 0.3, 0.1, 1.4, 1.2, 0.1, 0.3 and 2.5 Å, and advances by (-3.6, 3.1) Å. A move of under 0.3 Å is the surface's own rearrangement, such as a dimer's flip."}, "sites_and_saddles_in_r²SCAN+rVV10": {"lowest site": {"nearest_neighbours_A": "1 Si at 2.45, 1 Si at 2.53, 1 Ti at 2.57", "height_over_the_clean_slab's_outermost_atom_A": 1.13, "most_displaced_atom_of_the_slab": "Si, by 1.36 Å, with its neighbours 1 Si at 2.40, 1 Si at 2.43, 1 Nb at 2.45, 1 Si at 2.47, 1 Ti at 2.47, 1 Ti at 2.48, 1 Si at 2.61, 1 Ti at 2.86 Å", "adatom's_Bader_charge_e": 0.37, "adatom's_Hirshfeld_moment_muB": 0.38, "cell's_moment_muB": 0.92, "change_in_the_work_function_eV": -0.08, "atoms_around_the_adatom_A": "Nb 0.00 0.00 0.00; Si 1.87 -0.56 -1.48; Si -0.51 2.24 -1.07; Ti -2.27 0.22 -1.18; Si -1.17 -2.12 -1.12; Ti 2.24 1.87 -1.22; Ti 0.18 0.92 -3.24; Ti 1.42 -2.99 -1.21; Si -1.63 -1.10 -3.30; Si 0.92 -1.65 -3.39; Si 3.58 -1.77 -0.18"}, "saddle of the hop": {"energy_over_the_lowest_site_eV": 0.992, "nearest_neighbours_A": "1 Si at 2.42, 1 Ti at 2.46, 1 Si at 2.48", "height_over_the_clean_slab's_outermost_atom_A": 1.73, "most_displaced_atom_of_the_slab": "Si, by 0.32 Å", "adatom's_Bader_charge_e": 0.27, "adatom's_Hirshfeld_moment_muB": 0.0, "change_in_the_work_function_eV": -0.23, "adatom's_rough_share_of_the_motion_along_the_path": 0.31, "atoms_around_the_adatom_A": "Nb 0.00 0.00 0.00; Si 1.08 -1.29 -1.74; Ti 0.21 1.54 -1.91; Si -1.77 -0.47 -1.68; Si 2.74 0.78 -1.64; Si -2.37 1.93 -1.54; Ti -0.91 -3.10 -1.79; Si 0.54 0.18 -3.97"}, "rearranged structure": {"energy_over_the_lowest_site_eV": -3.001, "nearest_neighbours_A": "1 Si at 2.49, 1 Si at 2.60, 1 Si at 2.64, 1 Si at 2.66, 1 Ti at 2.73, 1 Si at 2.77, 1 Si at 2.79, 1 Ti at 3.06", "height_over_the_clean_slab's_outermost_atom_A": -0.14, "most_displaced_atom_of_the_slab": "Ti, by 1.71 Å, with its neighbours 1 Si at 2.47, 1 Si at 2.58, 1 Si at 2.59, 1 Si at 2.66, 1 Ti at 2.74, 1 Si at 2.75, 1 Si at 2.76, 1 Ti at 3.07 Å", "adatom's_Bader_charge_e": 0.74, "adatom's_Hirshfeld_moment_muB": 0.0, "change_in_the_work_function_eV": 0.6, "atoms_around_the_adatom_A": "Nb 0.00 0.00 0.00; Si -1.28 -0.37 -2.11; Si -0.60 -2.39 0.83; Si 2.64 0.12 0.08; Si 1.45 -0.94 -2.01; Ti 0.67 1.62 -2.09; Si -0.68 2.69 0.01; Si -2.61 -0.97 0.03; Ti 1.96 -2.34 0.15; Ti 2.42 2.60 0.03; Ti -0.31 -3.00 -1.96; Si -2.04 2.13 -2.10; Ti -3.25 1.71 0.01; Si 3.40 1.17 -2.01"}}, "clean_surface": {"work_function_eV": {"r²SCAN+rVV10": 3.84, "rev-vdW-DF2": 4.03, "RPBE": 3.66}, "top_layer's_d_band_centre_from_the_Fermi_level_eV": {"r²SCAN+rVV10": {"Ti": 1.0}}}, "free_atom": {"moment_muB": {"r²SCAN+rVV10": 5.0, "rev-vdW-DF2": 5.0, "RPBE": 5.0}, "has_fractional_occupations_in": ["rev-vdW-DF2"]}, "notes_on_the_results": {"doubts": ["The search in r²SCAN+rVV10 ended with a site or path that DFT hadn't converged and that might change a barrier.", "The search in r²SCAN+rVV10 stopped at its limit of paths or time, with rival routes untraced, so a barrier may be too high, and the direction that is called the easiest is only the easiest that was found.", "The search met a structure in which the atom has gone beneath the surface, or displaced or reacted with its atoms, and which is 3.00 eV lower in r²SCAN+rVV10. So any barriers are those of a metastable adatom, and the barrier to that structure, which wasn't calculated, may be lower.", "In r²SCAN+rVV10 a path between sites that is lower than the hop leads down into a rearranged structure, on the corrected potential. It wasn't counted as a hop, so the atom may well sink or react before it hops, and no rates are given."]}, "run_times": ["r²SCAN+rVV10 relaxation of a clean slab (96 atoms): 609 s on 16 vCPUs (AMD EPYC).", "search for sites and paths on the learned potential PET-MAD-S v1.6.0 (97 atoms): 1,225 s on 8 vCPUs (Intel Xeon).", "r²SCAN+rVV10 single points that steer the search in the DFT code, 76 runs (97 atoms): 20 to 43 s each on one H100.", "search for sites and paths on the learned potential PET-MAD-S v1.6.0, corrected to the DFT points so far (97 atoms): 2,937 s on 8 vCPUs (Intel Xeon).", "search for sites and paths on the learned potential PET-MAD-S v1.6.0, corrected to the DFT points so far, 5 runs (97 atoms): 3,712 to 9,157 s each on 16 vCPUs (AMD EPYC).", "r²SCAN+rVV10 points that settle a minimum, and its search for lower states, in the DFT code, 2 runs (97 atoms): 72 to 73 s each on one H100.", "r²SCAN+rVV10 points that settle a saddle, and its search for lower states, in the DFT code, 12 runs (97 atoms): 80 to 196 s each on one H100.", "r²SCAN+rVV10 single point of a clean slab, with the search for lower states, in the DFT code (96 atoms): 622 s on 16 vCPUs (AMD EPYC).", "r²SCAN+rVV10 states of a free atom in the DFT code (1 atoms): 89 s on 8 vCPUs (AMD EPYC).", "r²SCAN+rVV10 single points for the adatom's vibrations in the DFT code, 2 runs (97 atoms): 54 to 65 s each on one H100.", "rev-vdW-DF2 relaxation of a clean slab, 2 runs (96 atoms): 63 to 347 s each on 16 vCPUs (AMD EPYC).", "rev-vdW-DF2 single point of a clean slab, with the search for lower states, in the DFT code (96 atoms): 359 s on 16 vCPUs (AMD EPYC).", "rev-vdW-DF2 states of a free atom in the DFT code (1 atoms): 267 s on 8 vCPUs (AMD EPYC).", "rev-vdW-DF2 points that settle a minimum, and its search for lower states, in the DFT code (97 atoms): 54 s on one H100.", "rev-vdW-DF2 points that settle a saddle, and its search for lower states, in the DFT code, 3 runs (97 atoms): 56 to 91 s each on one H100.", "RPBE relaxation of a clean slab, 2 runs (96 atoms): 68 to 355 s each on 16 vCPUs (AMD EPYC).", "RPBE single point of a clean slab, with the search for lower states, in the DFT code (96 atoms): 402 s on 16 vCPUs (AMD EPYC).", "RPBE states of a free atom in the DFT code (1 atoms): 17 s on 8 vCPUs (AMD EPYC).", "RPBE points that settle a minimum, and its search for lower states, in the DFT code (97 atoms): 60 s on one H100.", "RPBE points that settle a saddle, and its search for lower states, in the DFT code, 3 runs (97 atoms): 58 to 88 s each on one H100."]}